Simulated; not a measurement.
{"material": "amorphous Ca₀.₇La₀.₃O₁.₁₅ on GaN", "family": "amorphous insulators on GaN and silicon carbide", "design": {"channel": "GaN", "host": "Ca", "guest": "La", "share": 0.3, "nitrogen": 0}, "what": "one periodic stack of partly crystallised Ca₀.₇La₀.₃O₁.₁₅ and GaN(0001), with two interfaces", "formula": "Ca37Ga120La16H18N120O70", "method": "Quenched from the melt with the learned potential PET-MAD, and partly relaxed in r²SCAN with the channel's inner planes held. The barriers use this stack's line-up, HSE06 edges for the channel, and dielectric-dependent PBE0 edges for the vibrating glass. The channel is two mirrored halves, whose backs are capped with hydrogen and face each other across a gap.", "check_against_measurements": {"summary": "Barriers for holes were compared with 18 photoemission values from three groups, mostly of simple oxides on GaN. A change of insulator within one group's values was 0.63 eV off, against 1.03 eV for predicting no change, but among the metal oxides alone it was hardly better than predicting no change. Barriers for electrons failed the same check (1.6 eV off, no better than no change), and oxynitrides, the interface's own dipole and the other properties are unchecked.", "properties": {"barrier for holes": {"bar": "missed, with an error in a change of 0.63 eV, where 0.5 was allowed and predicting no change gives 1.03", "least_change_taken_as_resolved": "0.65 eV"}}, "failed": {"barrier for electrons": "an error in a change of 1.63 eV, against a bar of 0.50 and 1.60 for predicting no change"}}, "known_limit": "Against 12 measured cases on GaN and SiC, ten of this method's conduction edges were within about 0.8 eV, as often high as low. MgO's was about 3 eV too low, and that of an oxide of Al and Ti 1.5 eV too high. So a change in the barrier for electrons between insulators was no better than predicting none.", "caveats": ["By our own rule, a cell is partly crystallised if its cations' strongest Bragg peak is over half a perfect crystal's. Glassy ones have 0.15 to 0.4 of it, and some lie between.", "The hybrid's gaps of these glasses can miss those of real films by about 2 eV either way. Silica's is 9.9 eV against a measured 8.9 (Afanas'ev and Stesmans, 2000), and MgO's barriers on GaN are 2.3 eV for holes and 0.1 for electrons, against a measured 1.2 and 2.8 (Supardan and colleagues, 2019)."], "quench_ps": 13.8, "partly_crystallised": true, "strongest_bragg_peak_of_the_cations": 0.501, "barriers_ev": {"electrons": 1.109, "holes": 0.476}, "r2scan_gap_at_one_k_point_ev": 1.611, "largest_force_left_ev_angstrom": 0.158, "structure_from_learned_potential": {"lattice_angstrom": [[9.567, 5.524, 0.0], [-9.567, 5.524, 0.0], [0.0, 0.0, 51.807]], "sites_fractional": [["Ga", 0.0052, 0.5027, 0.5322], ["Ga", 0.1697, 0.8367, 0.5442], ["Ga", 0.9875, 0.9891, 0.5428], ["Ga", 0.1742, 0.3347, 0.5429], ["Ga", 0.3257, 0.6593, 0.5429], ["Ga", 0.3327, 0.1662, 0.5358], ["Ga", 0.5058, 0.5144, 0.5443], ["Ga", 0.6665, 0.8331, 0.5345], ["Ga", 0.509, 0.9972, 0.5424], ["Ga", 0.6623, 0.3289, 0.5432], ["Ga", 0.8404, 0.6623, 0.5441], ["Ga", 0.834, 0.1756, 0.5435], ["N", 0.1689, 0.6738, 0.528], ["N", 0.3403, 0.0012, 0.5299], ["N", 0.16, 0.1583, 0.5298], ["N", 0.3368, 0.5001, 0.5292], ["N", 0.4944, 0.8245, 0.5284], ["N", 0.4996, 0.3396, 0.5307], ["N", 0.6774, 0.6694, 0.5291], ["N", 0.8312, 0.0069, 0.5291], ["N", 0.6676, 0.1681, 0.5291], ["N", 0.8309, 0.4937, 0.5287], ["N", 0.0012, 0.8313, 0.53], ["N", 0.0066, 0.3339, 0.5289], ["Ga", 0.1698, 0.6705, 0.4904], ["Ga", 0.3341, 0.9983, 0.4914], ["Ga", 0.1643, 0.1655, 0.4913], ["Ga", 0.3341, 0.5002, 0.492], ["Ga", 0.4975, 0.8321, 0.4907], ["Ga", 0.5016, 0.3361, 0.4916], ["Ga", 0.668, 0.665, 0.4911], ["Ga", 0.8349, 0.0027, 0.4909], ["Ga", 0.667, 0.167, 0.4918], ["Ga", 0.8306, 0.4994, 0.4907], ["Ga", 0.0002, 0.8326, 0.4923], ["Ga", 0.0007, 0.3306, 0.4907], ["N", 0.0, 0.5, 0.4791], ["N", 0.1667, 0.8333, 0.4791], ["N", 0.0, 0.0, 0.4791], ["N", 0.1667, 0.3333, 0.4791], ["N", 0.3333, 0.6667, 0.4791], ["N", 0.3333, 0.1667, 0.4791], ["N", 0.5, 0.5, 0.4791], ["N", 0.6667, 0.8333, 0.4791], ["N", 0.5, 0.0, 0.4791], ["N", 0.6667, 0.3333, 0.4791], ["N", 0.8333, 0.6667, 0.4791], ["N", 0.8333, 0.1667, 0.4791], ["Ga", 0.0, 0.5, 0.4413], ["Ga", 0.1667, 0.8333, 0.4413], ["Ga", 0.0, 0.0, 0.4413], ["Ga", 0.1667, 0.3333, 0.4413], ["Ga", 0.3333, 0.6667, 0.4413], ["Ga", 0.3333, 0.1667, 0.4413], ["Ga", 0.5, 0.5, 0.4413], ["Ga", 0.6667, 0.8333, 0.4413], ["Ga", 0.5, 0.0, 0.4413], ["Ga", 0.6667, 0.3333, 0.4413], ["Ga", 0.8333, 0.6667, 0.4413], ["Ga", 0.8333, 0.1667, 0.4413], ["N", 0.1667, 0.6667, 0.429], ["N", 0.3333, 1.0, 0.429], ["N", 0.1667, 0.1667, 0.429], ["N", 0.3333, 0.5, 0.429], ["N", 0.5, 0.8333, 0.429], ["N", 0.5, 0.3333, 0.429], ["N", 0.6667, 0.6667, 0.429], ["N", 0.8333, 1.0, 0.429], ["N", 0.6667, 0.1667, 0.429], ["N", 0.8333, 0.5, 0.429], ["N", 0.0, 0.8333, 0.429], ["N", 1.0, 0.3333, 0.429], ["Ga", 0.1667, 0.6667, 0.3912], ["Ga", 0.3333, 1.0, 0.3912], ["Ga", 0.1667, 0.1667, 0.3912], ["Ga", 0.3333, 0.5, 0.3912], ["Ga", 0.5, 0.8333, 0.3912], ["Ga", 0.5, 0.3333, 0.3912], ["Ga", 0.6667, 0.6667, 0.3912], ["Ga", 0.8333, 1.0, 0.3912], ["Ga", 0.6667, 0.1667, 0.3912], ["Ga", 0.8333, 0.5, 0.3912], ["Ga", 0.0, 0.8333, 0.3912], ["Ga", 1.0, 0.3333, 0.3912], ["N", 0.0, 0.5, 0.3788], ["N", 0.1667, 0.8333, 0.3788], ["N", 0.0, 0.0, 0.3788], ["N", 0.1667, 0.3333, 0.3788], ["N", 0.3333, 0.6667, 0.3788], ["N", 0.3333, 0.1667, 0.3788], ["N", 0.5, 0.5, 0.3788], ["N", 0.6667, 0.8333, 0.3788], ["N", 0.5, 0.0, 0.3788], ["N", 0.6667, 0.3333, 0.3788], ["N", 0.8333, 0.6667, 0.3788], ["N", 0.8333, 0.1667, 0.3788], ["Ga", 0.0, 0.5, 0.3411], ["Ga", 0.1667, 0.8333, 0.3411], ["Ga", 0.0, 0.0, 0.3411], ["Ga", 0.1667, 0.3333, 0.3411], ["Ga", 0.3333, 0.6667, 0.3411], ["Ga", 0.3333, 0.1667, 0.3411], ["Ga", 0.5, 0.5, 0.3411], ["Ga", 0.6667, 0.8333, 0.3411], ["Ga", 0.5, 0.0, 0.3411], ["Ga", 0.6667, 0.3333, 0.3411], ["Ga", 0.8333, 0.6667, 0.3411], ["Ga", 0.8333, 0.1667, 0.3411], ["N", 0.1667, 0.6667, 0.3287], ["N", 0.3333, 1.0, 0.3287], ["N", 0.1667, 0.1667, 0.3287], ["N", 0.3333, 0.5, 0.3287], ["N", 0.5, 0.8333, 0.3287], ["N", 0.5, 0.3333, 0.3287], ["N", 0.6667, 0.6667, 0.3287], ["N", 0.8333, 1.0, 0.3287], ["N", 0.6667, 0.1667, 0.3287], ["N", 0.8333, 0.5, 0.3287], ["N", 0.0, 0.8333, 0.3287], ["N", 1.0, 0.3333, 0.3287], ["H", 0.3333, 1.0, 0.309], ["H", 0.1667, 0.1667, 0.309], ["H", 0.3333, 0.5, 0.309], ["H", 0.5, 0.8333, 0.309], ["H", 0.6667, 0.6667, 0.309], ["H", 0.6667, 0.1667, 0.309], ["H", 0.8333, 0.5, 0.309], ["H", 0.0, 0.8333, 0.309], ["H", 1.0, 0.3333, 0.309], ["Ga", 0.9905, 0.4933, 0.0], ["Ga", 0.1618, 0.821, 0.9992], ["Ga", 0.9979, 0.9969, 0.0068], ["Ga", 0.1745, 0.3498, 0.9983], ["Ga", 0.3366, 0.6792, 0.0001], ["Ga", 0.3268, 0.1592, 0.9967], ["Ga", 0.5004, 0.4962, 0.0088], ["Ga", 0.6544, 0.8229, 0.9982], ["Ga", 0.5103, 0.0096, 0.9974], ["Ga", 0.6685, 0.3413, 0.998], ["Ga", 0.8358, 0.6796, 0.0011], ["Ga", 0.849, 0.159, 0.9995], ["N", 0.162, 0.6576, 0.013], ["N", 0.333, 0.9967, 0.0102], ["N", 0.1654, 0.1714, 0.0105], ["N", 0.3388, 0.509, 0.0129], ["N", 0.5024, 0.8426, 0.0127], ["N", 0.4933, 0.3239, 0.012], ["N", 0.6636, 0.666, 0.014], ["N", 0.8255, 0.9861, 0.0132], ["N", 0.6812, 0.1761, 0.0105], ["N", 0.8309, 0.5075, 0.0123], ["N", 0.007, 0.8367, 0.0144], ["N", 0.004, 0.3325, 0.0125], ["Ga", 0.1659, 0.6654, 0.0501], ["Ga", 0.3336, 0.9987, 0.0487], ["Ga", 0.1689, 0.1695, 0.05], ["Ga", 0.3316, 0.5016, 0.051], ["Ga", 0.5004, 0.8352, 0.0498], ["Ga", 0.4997, 0.3292, 0.0507], ["Ga", 0.6685, 0.6694, 0.0514], ["Ga", 0.8303, 0.9984, 0.051], ["Ga", 0.6687, 0.1677, 0.0488], ["Ga", 0.8331, 0.5005, 0.0498], ["Ga", 0.0015, 0.8323, 0.0515], ["Ga", 0.0003, 0.3334, 0.0499], ["N", 0.0, 0.5, 0.0625], ["N", 0.1667, 0.8333, 0.0625], ["N", 0.0, 0.0, 0.0625], ["N", 0.1667, 0.3333, 0.0625], ["N", 0.3333, 0.6667, 0.0625], ["N", 0.3333, 0.1667, 0.0625], ["N", 0.5, 0.5, 0.0625], ["N", 0.6667, 0.8333, 0.0625], ["N", 0.5, 0.0, 0.0625], ["N", 0.6667, 0.3333, 0.0625], ["N", 0.8333, 0.6667, 0.0625], ["N", 0.8333, 0.1667, 0.0625], ["Ga", 0.0, 0.5, 0.1003], ["Ga", 0.1667, 0.8333, 0.1003], ["Ga", 0.0, 0.0, 0.1003], ["Ga", 0.1667, 0.3333, 0.1003], ["Ga", 0.3333, 0.6667, 0.1003], ["Ga", 0.3333, 0.1667, 0.1003], ["Ga", 0.5, 0.5, 0.1003], ["Ga", 0.6667, 0.8333, 0.1003], ["Ga", 0.5, 0.0, 0.1003], ["Ga", 0.6667, 0.3333, 0.1003], ["Ga", 0.8333, 0.6667, 0.1003], ["Ga", 0.8333, 0.1667, 0.1003], ["N", 0.1667, 0.6667, 0.1126], ["N", 0.3333, 1.0, 0.1126], ["N", 0.1667, 0.1667, 0.1126], ["N", 0.3333, 0.5, 0.1126], ["N", 0.5, 0.8333, 0.1126], ["N", 0.5, 0.3333, 0.1126], ["N", 0.6667, 0.6667, 0.1126], ["N", 0.8333, 1.0, 0.1126], ["N", 0.6667, 0.1667, 0.1126], ["N", 0.8333, 0.5, 0.1126], ["N", 0.0, 0.8333, 0.1126], ["N", 1.0, 0.3333, 0.1126], ["Ga", 0.1667, 0.6667, 0.1504], ["Ga", 0.3333, 1.0, 0.1504], ["Ga", 0.1667, 0.1667, 0.1504], ["Ga", 0.3333, 0.5, 0.1504], ["Ga", 0.5, 0.8333, 0.1504], ["Ga", 0.5, 0.3333, 0.1504], ["Ga", 0.6667, 0.6667, 0.1504], ["Ga", 0.8333, 1.0, 0.1504], ["Ga", 0.6667, 0.1667, 0.1504], ["Ga", 0.8333, 0.5, 0.1504], ["Ga", 0.0, 0.8333, 0.1504], ["Ga", 1.0, 0.3333, 0.1504], ["N", 0.0, 0.5, 0.1627], ["N", 0.1667, 0.8333, 0.1627], ["N", 0.0, 0.0, 0.1627], ["N", 0.1667, 0.3333, 0.1627], ["N", 0.3333, 0.6667, 0.1627], ["N", 0.3333, 0.1667, 0.1627], ["N", 0.5, 0.5, 0.1627], ["N", 0.6667, 0.8333, 0.1627], ["N", 0.5, 0.0, 0.1627], ["N", 0.6667, 0.3333, 0.1627], ["N", 0.8333, 0.6667, 0.1627], ["N", 0.8333, 0.1667, 0.1627], ["Ga", 0.0, 0.5, 0.2005], ["Ga", 0.1667, 0.8333, 0.2005], ["Ga", 0.0, 0.0, 0.2005], ["Ga", 0.1667, 0.3333, 0.2005], ["Ga", 0.3333, 0.6667, 0.2005], ["Ga", 0.3333, 0.1667, 0.2005], ["Ga", 0.5, 0.5, 0.2005], ["Ga", 0.6667, 0.8333, 0.2005], ["Ga", 0.5, 0.0, 0.2005], ["Ga", 0.6667, 0.3333, 0.2005], ["Ga", 0.8333, 0.6667, 0.2005], ["Ga", 0.8333, 0.1667, 0.2005], ["N", 0.1667, 0.6667, 0.2129], ["N", 0.3333, 1.0, 0.2129], ["N", 0.1667, 0.1667, 0.2129], ["N", 0.3333, 0.5, 0.2129], ["N", 0.5, 0.8333, 0.2129], ["N", 0.5, 0.3333, 0.2129], ["N", 0.6667, 0.6667, 0.2129], ["N", 0.8333, 1.0, 0.2129], ["N", 0.6667, 0.1667, 0.2129], ["N", 0.8333, 0.5, 0.2129], ["N", 0.0, 0.8333, 0.2129], ["N", 1.0, 0.3333, 0.2129], ["H", 0.3333, 1.0, 0.2326], ["H", 0.1667, 0.1667, 0.2326], ["H", 0.3333, 0.5, 0.2326], ["H", 0.5, 0.8333, 0.2326], ["H", 0.6667, 0.6667, 0.2326], ["H", 0.6667, 0.1667, 0.2326], ["H", 0.8333, 0.5, 0.2326], ["H", 0.0, 0.8333, 0.2326], ["H", 1.0, 0.3333, 0.2326], ["O", 0.4387, 0.3993, 0.6261], ["O", 0.9717, 0.4673, 0.685], ["La", 0.5834, 0.3957, 0.8378], ["O", 0.7041, 0.4939, 0.6946], ["O", 0.0309, 0.9845, 0.9232], ["O", 0.6872, 0.9205, 0.9092], ["Ca", 0.7903, 0.0349, 0.7126], ["O", 0.1286, 0.5564, 0.8405], ["O", 0.7841, 0.292, 0.8004], ["La", 0.9661, 0.415, 0.7699], ["Ca", 0.7778, 0.2394, 0.9515], ["O", 0.989, 0.3722, 0.8849], ["Ca", 0.3392, 0.4891, 0.7595], ["O", 0.8085, 0.3878, 0.6291], ["O", 0.437, 0.6924, 0.7817], ["Ca", 0.883, 0.2584, 0.6551], ["Ca", 1.0, 0.8311, 0.5999], ["La", 0.897, 0.9222, 0.6587], ["Ca", 0.1931, 0.9343, 0.9398], ["Ca", 0.7674, 0.7149, 0.7152], ["Ca", 0.8083, 0.1379, 0.8902], ["La", 0.2801, 0.7816, 0.7597], ["O", 0.2965, 0.144, 0.9613], ["O", 0.1033, 0.023, 0.6328], ["La", 0.0068, 0.6861, 0.8273], ["O", 0.6613, 0.3276, 0.5782], ["O", 0.1917, 0.3198, 0.5771], ["O", 0.3332, 0.4514, 0.687], ["La", 0.0082, 0.1621, 0.602], ["Ca", 0.0041, 0.8362, 0.7678], ["O", 0.865, 0.7495, 0.8045], ["La", 0.9701, 0.814, 0.8908], ["O", 0.4823, 0.7483, 0.6229], ["O", 0.8184, 0.4845, 0.8503], ["O", 0.3267, 0.1465, 0.6853], ["O", 0.0235, 0.6394, 0.7583], ["Ca", 0.5009, 0.1877, 0.9361], ["O", 0.7712, 0.6284, 0.9076], ["Ca", 0.6022, 0.9187, 0.7699], ["Ca", 0.1414, 0.5934, 0.9469], ["O", 0.1099, 0.0302, 0.7948], ["O", 0.9816, 0.7878, 0.6843], ["O", 0.1852, 0.8557, 0.5787], ["Ca", 0.6765, 0.8068, 0.6023], ["O", 0.5487, 0.975, 0.5753], ["Ca", 0.1289, 0.7123, 0.7033], ["O", 0.4778, 0.1463, 0.8406], ["O", 0.8965, 0.1266, 0.9655], ["O", 0.4279, 0.8023, 0.8603], ["Ca", 0.1272, 0.0368, 0.7123], ["Ca", 0.5877, 0.2519, 0.7758], ["O", 0.05, 0.6463, 0.9095], ["Ca", 0.6464, 0.1496, 0.6037], ["La", 0.5481, 0.9077, 0.6566], ["Ca", 0.8335, 0.455, 0.8935], ["La", 0.1874, 0.5843, 0.8847], ["O", 0.0008, 0.1314, 0.6866], ["Ca", 0.4322, 0.5751, 0.9497], ["O", 0.3416, 0.6995, 0.9652], ["Ca", 0.1147, 0.1813, 0.9481], ["O", 0.9214, 0.936, 0.7392], ["O", 0.6586, 0.3654, 0.9632], ["Ca", 0.6377, 0.4855, 0.6037], ["Ca", 0.4927, 0.8757, 0.9352], ["O", 0.6961, 0.1311, 0.6847], ["Ca", 0.8106, 0.8933, 0.9433], ["Ca", 0.2787, 0.9837, 0.6544], ["Ca", 0.8968, 0.4457, 0.5902], ["La", 0.5951, 0.7387, 0.8794], ["Ca", 0.843, 0.5797, 0.9472], ["O", 0.0963, 0.3227, 0.6346], ["O", 0.1341, 0.3755, 0.7833], ["O", 0.4581, 0.0107, 0.6302], ["La", 0.3493, 0.6709, 0.8229], ["O", 0.2196, 0.9085, 0.7325], ["O", 0.6992, 0.9062, 0.8063], ["O", 0.9072, 0.2584, 0.7356], ["O", 0.5698, 0.2483, 0.7331], ["La", 0.8435, 0.5628, 0.6607], ["O", 0.5212, 0.8953, 0.7307], ["Ca", 0.3451, 0.5164, 0.6028], ["O", 0.8226, 0.121, 0.8475], ["O", 0.5434, 0.5827, 0.5775], ["La", 0.9027, 0.9721, 0.8262], ["O", 0.3323, 0.8459, 0.6802], ["O", 0.7848, 0.0271, 0.6303], ["O", 0.1113, 0.7617, 0.9661], ["O", 0.5443, 0.5833, 0.7333], ["O", 0.7048, 0.2468, 0.912], ["O", 0.9469, 0.4511, 0.9655], ["O", 0.2183, 0.3934, 0.9636], ["O", 0.8052, 0.7186, 0.6293], ["Ca", 0.4566, 0.6921, 0.7084], ["La", 0.4678, 0.368, 0.712], ["Ca", 0.7665, 0.3242, 0.7096], ["O", 0.6118, 0.7895, 0.9641], ["Ca", 0.6373, 0.0774, 0.8221], ["O", 0.2155, 0.7805, 0.8035], ["O", 0.515, 0.5895, 0.8396], ["O", 0.8606, 0.6273, 0.5779], ["O", 0.2382, 0.5859, 0.7306], ["O", 0.8367, 0.7411, 0.9687], ["Ca", 0.0735, 0.162, 0.7655], ["Ca", 0.3705, 0.9693, 0.8718], ["Ca", 0.4458, 0.0307, 0.7113], ["O", 0.2312, 0.2718, 0.7346], ["La", 0.1168, 0.37, 0.7058], ["O", 0.1411, 0.8679, 0.8553], ["O", 0.8614, 0.226, 0.5779], ["O", 0.5597, 0.4186, 0.7972], ["O", 0.2761, 0.6323, 0.5763], ["Ca", 0.6321, 0.6615, 0.7997], ["O", 0.8277, 0.8394, 0.8625], ["O", 0.369, 0.9774, 0.9142], ["La", 0.2697, 0.2834, 0.6527], ["O", 0.5474, 0.052, 0.963], ["Ca", 0.9258, 0.3496, 0.8402], ["Ca", 0.2959, 0.0116, 0.8117], ["Ca", 0.3607, 0.8339, 0.5984], ["O", 0.482, 0.0204, 0.7866], ["O", 0.9226, 0.9493, 0.5765], ["O", 0.3827, 0.6261, 0.9107], ["O", 0.6948, 0.8293, 0.6881]]}, "structure_after_r2scan": {"lattice_angstrom": [[9.567, 5.524, 0.0], [-9.567, 5.524, 0.0], [0.0, 0.0, 51.807]], "sites_fractional": [["Ga", 0.0054, 0.5032, 0.5331], ["Ga", 0.1683, 0.8376, 0.5442], ["Ga", 0.9869, 0.9906, 0.5427], ["Ga", 0.1745, 0.3361, 0.5431], ["Ga", 0.3244, 0.6603, 0.5433], ["Ga", 0.3319, 0.1671, 0.5367], ["Ga", 0.5051, 0.5162, 0.5443], ["Ga", 0.666, 0.8331, 0.5358], ["Ga", 0.5084, 0.9985, 0.5427], ["Ga", 0.6613, 0.3301, 0.5433], ["Ga", 0.84, 0.6639, 0.5439], ["Ga", 0.8331, 0.1767, 0.5437], ["N", 0.1679, 0.6745, 0.528], ["N", 0.3399, 0.0026, 0.53], ["N", 0.1598, 0.1594, 0.5298], ["N", 0.3361, 0.5018, 0.5292], ["N", 0.4945, 0.8256, 0.5288], ["N", 0.4984, 0.3406, 0.5307], ["N", 0.6771, 0.6704, 0.5289], ["N", 0.8298, 0.0074, 0.5291], ["N", 0.6668, 0.1692, 0.5291], ["N", 0.8312, 0.4944, 0.5288], ["N", 0.0007, 0.8328, 0.5297], ["N", 0.0066, 0.3347, 0.5289], ["Ga", 0.1695, 0.6704, 0.4907], ["Ga", 0.3342, 0.9988, 0.4918], ["Ga", 0.1643, 0.1655, 0.4916], ["Ga", 0.3341, 0.5006, 0.4922], ["Ga", 0.4977, 0.8321, 0.4913], ["Ga", 0.5011, 0.3361, 0.492], ["Ga", 0.6682, 0.6656, 0.4913], ["Ga", 0.8342, 0.0025, 0.4913], ["Ga", 0.6669, 0.1671, 0.4921], ["Ga", 0.8308, 0.4994, 0.4911], ["Ga", 0.0002, 0.8329, 0.4924], ["Ga", 0.0008, 0.331, 0.4911], ["N", 0.0, 0.5, 0.4791], ["N", 0.1667, 0.8333, 0.4791], ["N", 0.0, 0.0, 0.4791], ["N", 0.1667, 0.3333, 0.4791], ["N", 0.3333, 0.6667, 0.4791], ["N", 0.3333, 0.1667, 0.4791], ["N", 0.5, 0.5, 0.4791], ["N", 0.6667, 0.8333, 0.4791], ["N", 0.5, 0.0, 0.4791], ["N", 0.6667, 0.3333, 0.4791], ["N", 0.8333, 0.6667, 0.4791], ["N", 0.8333, 0.1667, 0.4791], ["Ga", 0.0, 0.5, 0.4413], ["Ga", 0.1667, 0.8333, 0.4413], ["Ga", 0.0, 0.0, 0.4413], ["Ga", 0.1667, 0.3333, 0.4413], ["Ga", 0.3333, 0.6667, 0.4413], ["Ga", 0.3333, 0.1667, 0.4413], ["Ga", 0.5, 0.5, 0.4413], ["Ga", 0.6667, 0.8333, 0.4413], ["Ga", 0.5, 0.0, 0.4413], ["Ga", 0.6667, 0.3333, 0.4413], ["Ga", 0.8333, 0.6667, 0.4413], ["Ga", 0.8333, 0.1667, 0.4413], ["N", 0.1667, 0.6667, 0.429], ["N", 0.3333, 1.0, 0.429], ["N", 0.1667, 0.1667, 0.429], ["N", 0.3333, 0.5, 0.429], ["N", 0.5, 0.8333, 0.429], ["N", 0.5, 0.3333, 0.429], ["N", 0.6667, 0.6667, 0.429], ["N", 0.8333, 1.0, 0.429], ["N", 0.6667, 0.1667, 0.429], ["N", 0.8333, 0.5, 0.429], ["N", 0.0, 0.8333, 0.429], ["N", 1.0, 0.3333, 0.429], ["Ga", 0.1667, 0.6667, 0.3912], ["Ga", 0.3333, 1.0, 0.3912], ["Ga", 0.1667, 0.1667, 0.3912], ["Ga", 0.3333, 0.5, 0.3912], ["Ga", 0.5, 0.8333, 0.3912], ["Ga", 0.5, 0.3333, 0.3912], ["Ga", 0.6667, 0.6667, 0.3912], ["Ga", 0.8333, 1.0, 0.3912], ["Ga", 0.6667, 0.1667, 0.3912], ["Ga", 0.8333, 0.5, 0.3912], ["Ga", 0.0, 0.8333, 0.3912], ["Ga", 1.0, 0.3333, 0.3912], ["N", 0.0, 0.5, 0.3788], ["N", 0.1667, 0.8333, 0.3788], ["N", 0.0, 0.0, 0.3788], ["N", 0.1667, 0.3333, 0.3788], ["N", 0.3333, 0.6667, 0.3788], ["N", 0.3333, 0.1667, 0.3788], ["N", 0.5, 0.5, 0.3788], ["N", 0.6667, 0.8333, 0.3788], ["N", 0.5, 0.0, 0.3788], ["N", 0.6667, 0.3333, 0.3788], ["N", 0.8333, 0.6667, 0.3788], ["N", 0.8333, 0.1667, 0.3788], ["Ga", 0.0, 0.5, 0.3411], ["Ga", 0.1667, 0.8333, 0.3411], ["Ga", 0.0, 0.0, 0.3411], ["Ga", 0.1667, 0.3333, 0.3411], ["Ga", 0.3333, 0.6667, 0.3411], ["Ga", 0.3333, 0.1667, 0.3411], ["Ga", 0.5, 0.5, 0.3411], ["Ga", 0.6667, 0.8333, 0.3411], ["Ga", 0.5, 0.0, 0.3411], ["Ga", 0.6667, 0.3333, 0.3411], ["Ga", 0.8333, 0.6667, 0.3411], ["Ga", 0.8333, 0.1667, 0.3411], ["N", 0.1667, 0.6667, 0.3287], ["N", 0.3333, 1.0, 0.3287], ["N", 0.1667, 0.1667, 0.3287], ["N", 0.3333, 0.5, 0.3287], ["N", 0.5, 0.8333, 0.3287], ["N", 0.5, 0.3333, 0.3287], ["N", 0.6667, 0.6667, 0.3287], ["N", 0.8333, 1.0, 0.3287], ["N", 0.6667, 0.1667, 0.3287], ["N", 0.8333, 0.5, 0.3287], ["N", 0.0, 0.8333, 0.3287], ["N", 1.0, 0.3333, 0.3287], ["H", 0.3333, 1.0, 0.309], ["H", 0.1667, 0.1667, 0.309], ["H", 0.3333, 0.5, 0.309], ["H", 0.5, 0.8333, 0.309], ["H", 0.6667, 0.6667, 0.309], ["H", 0.6667, 0.1667, 0.309], ["H", 0.8333, 0.5, 0.309], ["H", 0.0, 0.8333, 0.309], ["H", 1.0, 0.3333, 0.309], ["Ga", 0.9881, 0.4921, 0.9996], ["Ga", 0.1633, 0.8224, 0.9992], ["Ga", 0.9952, 0.9948, 0.0063], ["Ga", 0.1729, 0.3463, 0.9983], ["Ga", 0.3328, 0.6757, 0.9999], ["Ga", 0.3217, 0.1566, 0.9964], ["Ga", 0.4996, 0.497, 0.0077], ["Ga", 0.6497, 0.8186, 0.9983], ["Ga", 0.5067, 0.0073, 0.9974], ["Ga", 0.6645, 0.3393, 0.9981], ["Ga", 0.8366, 0.68, 0.0001], ["Ga", 0.8455, 0.1577, 0.9992], ["N", 0.1593, 0.6563, 0.0131], ["N", 0.3325, 0.9976, 0.0105], ["N", 0.1628, 0.1692, 0.011], ["N", 0.3369, 0.5073, 0.0129], ["N", 0.499, 0.8402, 0.0126], ["N", 0.4897, 0.3234, 0.0118], ["N", 0.6644, 0.6649, 0.0139], ["N", 0.8229, 0.9848, 0.0129], ["N", 0.6786, 0.1745, 0.0104], ["N", 0.8281, 0.5061, 0.0121], ["N", 0.0061, 0.8359, 0.0142], ["N", 0.002, 0.3309, 0.0122], ["Ga", 0.1654, 0.665, 0.0499], ["Ga", 0.3335, 0.9991, 0.0486], ["Ga", 0.1683, 0.169, 0.0497], ["Ga", 0.3318, 0.5015, 0.0507], ["Ga", 0.4999, 0.835, 0.0496], ["Ga", 0.499, 0.3293, 0.0502], ["Ga", 0.6685, 0.6688, 0.051], ["Ga", 0.83, 0.9982, 0.0506], ["Ga", 0.6684, 0.1676, 0.0486], ["Ga", 0.8328, 0.5008, 0.0495], ["Ga", 0.0014, 0.8322, 0.0512], ["Ga", 0.0002, 0.3334, 0.0496], ["N", 0.0, 0.5, 0.0625], ["N", 0.1667, 0.8333, 0.0625], ["N", 0.0, 0.0, 0.0625], ["N", 0.1667, 0.3333, 0.0625], ["N", 0.3333, 0.6667, 0.0625], ["N", 0.3333, 0.1667, 0.0625], ["N", 0.5, 0.5, 0.0625], ["N", 0.6667, 0.8333, 0.0625], ["N", 0.5, 0.0, 0.0625], ["N", 0.6667, 0.3333, 0.0625], ["N", 0.8333, 0.6667, 0.0625], ["N", 0.8333, 0.1667, 0.0625], ["Ga", 0.0, 0.5, 0.1003], ["Ga", 0.1667, 0.8333, 0.1003], ["Ga", 0.0, 0.0, 0.1003], ["Ga", 0.1667, 0.3333, 0.1003], ["Ga", 0.3333, 0.6667, 0.1003], ["Ga", 0.3333, 0.1667, 0.1003], ["Ga", 0.5, 0.5, 0.1003], ["Ga", 0.6667, 0.8333, 0.1003], ["Ga", 0.5, 0.0, 0.1003], ["Ga", 0.6667, 0.3333, 0.1003], ["Ga", 0.8333, 0.6667, 0.1003], ["Ga", 0.8333, 0.1667, 0.1003], ["N", 0.1667, 0.6667, 0.1126], ["N", 0.3333, 1.0, 0.1126], ["N", 0.1667, 0.1667, 0.1126], ["N", 0.3333, 0.5, 0.1126], ["N", 0.5, 0.8333, 0.1126], ["N", 0.5, 0.3333, 0.1126], ["N", 0.6667, 0.6667, 0.1126], ["N", 0.8333, 1.0, 0.1126], ["N", 0.6667, 0.1667, 0.1126], ["N", 0.8333, 0.5, 0.1126], ["N", 0.0, 0.8333, 0.1126], ["N", 1.0, 0.3333, 0.1126], ["Ga", 0.1667, 0.6667, 0.1504], ["Ga", 0.3333, 1.0, 0.1504], ["Ga", 0.1667, 0.1667, 0.1504], ["Ga", 0.3333, 0.5, 0.1504], ["Ga", 0.5, 0.8333, 0.1504], ["Ga", 0.5, 0.3333, 0.1504], ["Ga", 0.6667, 0.6667, 0.1504], ["Ga", 0.8333, 1.0, 0.1504], ["Ga", 0.6667, 0.1667, 0.1504], ["Ga", 0.8333, 0.5, 0.1504], ["Ga", 0.0, 0.8333, 0.1504], ["Ga", 1.0, 0.3333, 0.1504], ["N", 0.0, 0.5, 0.1627], ["N", 0.1667, 0.8333, 0.1627], ["N", 0.0, 0.0, 0.1627], ["N", 0.1667, 0.3333, 0.1627], ["N", 0.3333, 0.6667, 0.1627], ["N", 0.3333, 0.1667, 0.1627], ["N", 0.5, 0.5, 0.1627], ["N", 0.6667, 0.8333, 0.1627], ["N", 0.5, 0.0, 0.1627], ["N", 0.6667, 0.3333, 0.1627], ["N", 0.8333, 0.6667, 0.1627], ["N", 0.8333, 0.1667, 0.1627], ["Ga", 0.0, 0.5, 0.2005], ["Ga", 0.1667, 0.8333, 0.2005], ["Ga", 0.0, 0.0, 0.2005], ["Ga", 0.1667, 0.3333, 0.2005], ["Ga", 0.3333, 0.6667, 0.2005], ["Ga", 0.3333, 0.1667, 0.2005], ["Ga", 0.5, 0.5, 0.2005], ["Ga", 0.6667, 0.8333, 0.2005], ["Ga", 0.5, 0.0, 0.2005], ["Ga", 0.6667, 0.3333, 0.2005], ["Ga", 0.8333, 0.6667, 0.2005], ["Ga", 0.8333, 0.1667, 0.2005], ["N", 0.1667, 0.6667, 0.2129], ["N", 0.3333, 1.0, 0.2129], ["N", 0.1667, 0.1667, 0.2129], ["N", 0.3333, 0.5, 0.2129], ["N", 0.5, 0.8333, 0.2129], ["N", 0.5, 0.3333, 0.2129], ["N", 0.6667, 0.6667, 0.2129], ["N", 0.8333, 1.0, 0.2129], ["N", 0.6667, 0.1667, 0.2129], ["N", 0.8333, 0.5, 0.2129], ["N", 0.0, 0.8333, 0.2129], ["N", 1.0, 0.3333, 0.2129], ["H", 0.3333, 1.0, 0.2326], ["H", 0.1667, 0.1667, 0.2326], ["H", 0.3333, 0.5, 0.2326], ["H", 0.5, 0.8333, 0.2326], ["H", 0.6667, 0.6667, 0.2326], ["H", 0.6667, 0.1667, 0.2326], ["H", 0.8333, 0.5, 0.2326], ["H", 0.0, 0.8333, 0.2326], ["H", 1.0, 0.3333, 0.2326], ["O", 0.4383, 0.4077, 0.6257], ["O", 0.9635, 0.4689, 0.6841], ["La", 0.5575, 0.3904, 0.8369], ["O", 0.705, 0.5084, 0.6962], ["O", 0.0082, 0.9787, 0.9218], ["O", 0.6618, 0.9091, 0.9096], ["Ca", 0.7762, 0.0335, 0.7122], ["O", 0.0983, 0.5386, 0.8367], ["O", 0.7634, 0.2727, 0.7994], ["La", 0.9477, 0.4008, 0.7711], ["Ca", 0.7663, 0.2356, 0.9513], ["O", 0.9584, 0.3712, 0.8834], ["Ca", 0.3205, 0.4866, 0.7588], ["O", 0.8036, 0.3957, 0.6287], ["O", 0.4103, 0.6888, 0.781], ["Ca", 0.8821, 0.2692, 0.654], ["Ca", 0.9972, 0.8356, 0.6001], ["La", 0.8948, 0.9285, 0.6583], ["Ca", 0.1666, 0.9245, 0.9381], ["Ca", 0.7384, 0.7146, 0.716], ["Ca", 0.7847, 0.1273, 0.8901], ["La", 0.2507, 0.7741, 0.7634], ["O", 0.2796, 0.1319, 0.9614], ["O", 0.0974, 0.0342, 0.631], ["La", 0.9905, 0.6752, 0.8237], ["O", 0.6564, 0.3315, 0.5782], ["O", 0.1962, 0.3219, 0.577], ["O", 0.3229, 0.4481, 0.6871], ["La", 0.0079, 0.1662, 0.602], ["Ca", 0.972, 0.8302, 0.7689], ["O", 0.8359, 0.7473, 0.8049], ["La", 0.9299, 0.7915, 0.8912], ["O", 0.4777, 0.7538, 0.6223], ["O", 0.7905, 0.4741, 0.8488], ["O", 0.3168, 0.1418, 0.6857], ["O", 0.0083, 0.6381, 0.7741], ["Ca", 0.4829, 0.1741, 0.9365], ["O", 0.7227, 0.6089, 0.9076], ["Ca", 0.5806, 0.913, 0.7685], ["Ca", 0.1307, 0.5949, 0.9455], ["O", 0.0854, 0.022, 0.7945], ["O", 0.0134, 0.8023, 0.6765], ["O", 0.1832, 0.8618, 0.5785], ["Ca", 0.6739, 0.8168, 0.603], ["O", 0.5468, 0.9785, 0.5757], ["Ca", 0.1292, 0.7091, 0.7008], ["O", 0.4474, 0.1373, 0.8398], ["O", 0.8855, 0.1226, 0.9651], ["O", 0.4129, 0.7984, 0.8594], ["Ca", 0.1189, 0.0358, 0.7123], ["Ca", 0.5796, 0.2528, 0.7741], ["O", 0.9992, 0.6272, 0.9129], ["Ca", 0.6362, 0.1542, 0.6045], ["La", 0.5474, 0.9174, 0.6567], ["Ca", 0.7956, 0.4388, 0.8922], ["La", 0.1449, 0.5969, 0.8826], ["O", 0.9985, 0.1305, 0.6868], ["Ca", 0.4132, 0.5686, 0.9471], ["O", 0.3298, 0.6889, 0.9653], ["Ca", 0.0997, 0.1753, 0.9469], ["O", 0.9035, 0.9289, 0.738], ["O", 0.6456, 0.3555, 0.9633], ["Ca", 0.6378, 0.4958, 0.6038], ["Ca", 0.4675, 0.866, 0.9345], ["O", 0.6977, 0.1382, 0.6823], ["Ca", 0.791, 0.8862, 0.9427], ["Ca", 0.2576, 0.9697, 0.656], ["Ca", 0.8927, 0.4486, 0.5902], ["La", 0.5659, 0.7293, 0.8791], ["Ca", 0.8196, 0.5661, 0.9456], ["O", 0.0961, 0.3284, 0.6343], ["O", 0.1184, 0.3664, 0.7824], ["O", 0.4437, 0.0098, 0.6303], ["La", 0.3266, 0.6579, 0.8232], ["O", 0.1943, 0.8889, 0.7323], ["O", 0.6709, 0.8984, 0.8055], ["O", 0.8949, 0.2581, 0.7345], ["O", 0.5598, 0.2469, 0.7315], ["La", 0.8389, 0.5715, 0.6604], ["O", 0.5382, 0.9073, 0.7277], ["Ca", 0.3432, 0.5223, 0.6034], ["O", 0.7892, 0.1077, 0.8476], ["O", 0.5422, 0.5916, 0.5769], ["La", 0.8704, 0.9622, 0.8257], ["O", 0.3368, 0.8429, 0.6815], ["O", 0.7833, 0.0324, 0.6292], ["O", 0.1213, 0.7684, 0.9662], ["O", 0.5251, 0.5839, 0.7335], ["O", 0.6827, 0.2346, 0.9123], ["O", 0.9394, 0.4485, 0.9655], ["O", 0.2164, 0.383, 0.9638], ["O", 0.8001, 0.7228, 0.6283], ["Ca", 0.4379, 0.6955, 0.7076], ["La", 0.4569, 0.3677, 0.712], ["Ca", 0.7567, 0.3242, 0.708], ["O", 0.5987, 0.7684, 0.9649], ["Ca", 0.6073, 0.0625, 0.8218], ["O", 0.2243, 0.8028, 0.8089], ["O", 0.4927, 0.5774, 0.8393], ["O", 0.8613, 0.6313, 0.5775], ["O", 0.2165, 0.5881, 0.7308], ["O", 0.8439, 0.744, 0.9676], ["Ca", 0.0576, 0.1568, 0.7648], ["Ca", 0.3437, 0.9543, 0.8707], ["Ca", 0.4334, 0.0255, 0.7131], ["O", 0.2199, 0.2667, 0.7344], ["La", 0.1033, 0.3649, 0.7053], ["O", 0.1049, 0.7916, 0.8639], ["O", 0.8593, 0.2317, 0.5776], ["O", 0.5365, 0.4085, 0.7958], ["O", 0.2678, 0.633, 0.5762], ["Ca", 0.6074, 0.6534, 0.7987], ["O", 0.7999, 0.832, 0.8623], ["O", 0.3487, 0.969, 0.9137], ["La", 0.268, 0.2839, 0.6522], ["O", 0.5392, 0.0444, 0.9629], ["Ca", 0.8962, 0.3377, 0.8398], ["Ca", 0.291, 0.03, 0.8072], ["Ca", 0.3565, 0.8375, 0.5988], ["O", 0.4613, 0.0209, 0.7825], ["O", 0.9203, 0.9518, 0.5761], ["O", 0.3367, 0.6278, 0.9109], ["O", 0.6879, 0.8309, 0.6862]]}, "definitions": "The barrier for holes is the channel's valence edge less the insulator's, and that for electrons is the insulator's conduction edge less the channel's. By our own rule, the glass's valence edge passes over one filled level for every 20 anions, which in oxides usually puts it 0.2 to 0.7 eV under the highest, and with nitrogen can put it further. Its conduction edge passes over up to as many empty levels that are spread over fewer than ten atoms.", "run_times": ["r²SCAN and HSE06 on the channel's crystal (4 atoms): 11 s on 16 vCPUs (Intel Xeon).", "melt, quench and vibrations of the glass with PET-MAD, 6 runs (101 atoms): 1,682 to 1,901 s each on 4 vCPUs (AMD EPYC).", "r²SCAN relaxation of the glass in the DFT code, 6 runs (101 atoms): 127 to 411 s each on 16 vCPUs (AMD EPYC, Intel Xeon).", "levels of the glass in the DFT code, once with HSE06 and twice with dielectric-dependent PBE0, 6 runs (101 atoms): 355 to 409 s each on 16 vCPUs (AMD EPYC).", "melt and quench of the insulator on the channel with PET-MAD, 10 runs (291 atoms): 1,106 to 3,880 s each on 16 vCPUs (AMD EPYC).", "r²SCAN relaxation of the stack in the DFT code, 10 runs (381 atoms): 609 to 1,574 s each on 16 vCPUs (AMD EPYC, Intel Xeon)."]}